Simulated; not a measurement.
{"formula": "Sr2La2CoW2O12", "space_group": "R-3m", "property": "electronic permittivity and Born charges", "method": {"name": "HSE06 perturbation theory, with the ions held, on the structure from r²SCAN+U (U = 2.3 eV on Co and 3 eV on W)", "program": "dft", "known_error": "In our tests of HSE06 on 15 magnetic insulators, beside four in which it gave no value or didn't finish, the electronic permittivity was typically 6% from the measured one, and no crystal's mean error was much over 10%, except in two compounds of Eu, whose values were 20 and 51% too high."}, "notes": ["The values leave out spin–orbit coupling.", "The remaining notes are on the crystal's structure and ground state.", "In our tests on oxides, the gap in r²SCAN with a U missed measured ones by 0.5 eV on average, and was about as often too wide as too narrow.", "r²SCAN+U can choose the wrong magnetic order, or give one to a crystal that really has none."], "caution": "Some of these results are doubtful; see the notes after them.", "values": {"electronic_permittivity": null, "refractive_index": null, "principal_refractive_indices": null, "birefringence": null, "reflectance_below_the_gap": null, "electronic_polarisability_Å3_per_formula_unit": null, "electronic_permittivity_tensor": null, "born_charges_e": null}, "structure": {"cell": {"a": 5.587, "c": 26.792}, "sites": [["Sr", "6c", 0, 0, 0.1356], ["La", "6c", 0, 0, 0.2923], ["Co", "3a", 0, 0, 0], ["W", "6c", 0, 0, 0.4222], ["O", "18h", 0.1558, 0.8442, 0.6261], ["O", "18h", 0.165, 0.835, 0.212]], "relaxed_in": "r²SCAN+U (U = 2.3 eV on Co and 3 eV on W)", "starting_structure": "a calculated one from the Open Quantum Materials Database"}, "ground_state": {"method": "r²SCAN+U", "program": "dft", "energy_above_hull_meV_per_atom": 37, "magnetic_order": "ferromagnetic", "kind_of_order_is_decided_in_this_method": false}, "notes_on_the_results": {"notes": ["No permittivity is given. In HSE06 this magnet came out with no gap, or almost none. Its states weren't searched in that functional, so that needn't be the lowest.", "The remaining notes are on the crystal's structure and ground state.", "The magnetic order is undecided, since the lowest states are too close to rank with confidence."]}, "run_times": {"this_property": ["HSE06 single point (19 atoms, 25 k-points, spin-polarised): 3.0 min on 16 vCPUs (AMD EPYC)."]}}